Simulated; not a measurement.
{"formula": "Li2ScBr5", "space_group": "Cm", "property": "relaxed structure and formation energy", "method": {"name": "r²SCAN+rVV10", "program": "dft"}, "notes": ["A learned potential took the relaxation's first steps, and DFT finished it. No distortion of lower symmetry was looked for, except any that an order of spins or orbitals brings, so the crystal may be unstable against one.", "The hull is built from a list of measured and predicted phases of these elements, in the same method. Most of those were relaxed by a learned potential and then loosely by DFT, which in a few left the potential's cell as it was.", "In our tests the cohesive energies of 22 transition metals missed by 0.4 eV per atom on average, and a compound carries its elements' errors in proportion.", "A label such as Br1 counts that element's sites, in the structure's order.", "The formation energy is relative to bcc Li, hcp Sc (ferromagnetic in r²SCAN+rVV10, unlike the real metal; the moments lower that metal by about 40 meV per Sc atom) and solid Br₂.", "Our list of phases has no other structure of this formula, so none was compared.", "The gap of a halide in r²SCAN+rVV10 is typically 25 to 35% too narrow, by our tests."], "values": {"formation_energy_eV_per_atom": -1.73, "energy_above_hull_meV_per_atom": 115, "cohesive_energy_eV_per_atom": 3.59, "band_gap_eV": 3.66, "gap_is_direct": false, "least_direct_gap_eV": 3.77, "density_g_per_cm3": 2.89, "volume_Å3_per_atom": 32.91, "magnetic_order": "none", "dimensions_of_bonding": 3, "is_polar": true, "nearest_neighbours_Å": {"Sc–Br": 2.54, "Li–Br": 2.56}, "neighbours": {"Li": "5 Br at 2.56 to 2.84 Å [LiBr₅ square pyramid]", "Sc": "5 Br at 2.54 to 2.65 Å [ScBr₅ trigonal bipyramid]", "Br1": "1 Sc at 2.58 Å and 2 Li at 2.63 Å", "Br2": "2 Li at 2.56 Å and 1 Sc at 2.63 Å", "Br3": "2 Li at 2.57 Å and 1 Sc at 2.65 Å", "Br4": "1 Sc at 2.54 Å and 2 Li at 2.71 and 2.84 Å"}, "shortest_distances_of_other_pairs_Å": {"Li–Li": 3.64, "Li–Sc": 3.7}, "lowest_mixture_of_other_formulas": [{"formula": "LiBr", "space_group": "Fm-3m", "share_of_atoms": 0.5, "formation_energy_eV_per_atom": -1.736, "structure_is_from": "the Materials Project"}, {"formula": "ScBr3", "space_group": "R-3", "share_of_atoms": 0.5, "formation_energy_eV_per_atom": -1.954, "structure_is_by_analogy": true}], "energy_above_that_mixture_meV_per_atom": 115}, "structure": {"cell": {"a": 11.054, "b": 8.194, "c": 6.638, "beta": 118.85}, "sites": [["Li", "4b", 0, 0.2218, 0], ["Sc", "2a", 0.1974, 0, 0.7672], ["Br", "2a", 0.0996, 0, 0.3272], ["Br", "2a", 0.444, 0, 0.7992], ["Br", "2a", 0.9394, 0, 0.6924], ["Br", "4b", 0.2605, 0.2536, 0.0164]], "relaxed_in": "r²SCAN+rVV10", "before_relaxation": {"source": "a calculated one from the Alexandria database", "space_group": "Cm", "cell": {"a": 11.222, "b": 8.518, "c": 6.781, "beta": 119.41}, "sites": [["Li", "4b", 0, 0.2195, 0], ["Sc", "2a", 0.1994, 0, 0.7714], ["Br", "2a", 0.1003, 0, 0.3352], ["Br", "2a", 0.4478, 0, 0.8194], ["Br", "2a", 0.9437, 0, 0.7031], ["Br", "4b", 0.2585, 0.2491, 0.01]]}}, "notes_on_the_results": {"notes": ["Through its 5 Br, Li shares edges with 1 Li and 2 Sc, and corners with 3 Li (Li–Br–Li 126 to 176°) and 1 Sc. Through its 5 Br, Sc shares edges with 4 Li, and corners with 2 Li.", "No moments survive from a start with parallel spins.", "The band gap is indirect, from Γ to a point near k = (1, 0.25, −0.5). The least direct gap lies at a point near k = (0.74, 0.32, −0.57). Here k is in the reciprocal axes of the conventional cell."], "on_the_method": {"known_error": "On compounds with a large volume per atom in our tests, it missed measured formation enthalpies by 0.06 eV per atom and volumes by 1.7% on average. Its competing phases and elements may have used any of our builds. Put on one zero, their energies agreed within 0.13 meV per atom in nine of ten, but about one magnetic run in fifty ended in another state."}}, "run_times": {"relaxation_and_ground_state": ["The learned potential PET-MAD, first guess at the structure, which DFT may not use (8 atoms): 35 s on 4 vCPUs (AMD EPYC).", "r²SCAN+rVV10 single point, 2 runs (8 atoms): 19 s (144 k-points) and 21 s (36 k-points, spin-polarised) on 4 vCPUs (Intel Xeon).", "r²SCAN+rVV10 relaxation (8 atoms, 36 k-points, 6 steps): 19 s on 4 vCPUs (Intel Xeon).", "r²SCAN+rVV10 single point with band energies (8 atoms, 36 k-points, bands at 87 k-points): 7 s on 16 vCPUs (Intel Xeon).", "r²SCAN+rVV10 single point with band energies, 2 runs (8 atoms, 36 k-points): 10 s (bands at 15 k-points) and 22 s (bands at 51 k-points) on 4 vCPUs (Intel Xeon).", "Together these used 10 vCPU-minutes."]}}